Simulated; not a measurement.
{"formula": "Nb2TeS3", "space_group": "Pm", "property": "one free layer's structure and bands, and the energy to peel it off the crystal", "method": {"name": "r²SCAN+rVV10", "program": "dft", "known_error": "Layers with moments or a Hubbard U are all but untested against measurement, and in our tests of r²SCAN+rVV10 on others its exfoliation energies lay within the wide scatter of measurements for three crystals and 35% under the one measurement for a fourth, the gaps of 11 monolayers were on average a fifth narrower than tunnelling spectra give on a substrate (which itself narrows them), and the ionisation energies of three dichalcogenides were within 0.15 eV of the usual values on a substrate, so that with the narrow gaps their affinities came out 0.4 to 0.6 eV too large, while wide-gap BN's ionisation energy was 1.5 eV too small."}, "notes": ["A layer's two faces differ, and the crystal's layers all point one way, so the free layer's energy includes that of the field across it, which the crystal lacks.", "The gap is called direct or indirect in the zone of the layer's magnetic cell.", "Here k is in the reciprocal vectors of the layer's cell.", "The layer is polar, so its ionisation energies and affinities are for its lower face and then its upper one, by the heights in its structure.", "The layer's values leave out spin–orbit coupling, which can narrow a gap by several tenths of an eV, and move its edges, where they have Te states.", "The free layer keeps the order of spins that it has within the crystal, and no other was tried.", "The crystal's spins or orbitals distort it. The bulk structure given here averages that out, but the layer keeps it, and its strain and contacts are counted from the distorted crystal.", "The shortest contact between the crystal's layers is Te–S.", "The layer was relaxed with about 14 Å of vacuum between its images, keeping its symmetry, and wasn't tested for distortions or unstable vibrations. Its cell is converged to about 0.3% by its stress, with any steps made between relaxations in fixed cells.", "The space group and the ground state are the bulk crystal's, as are the sizes of the errors in the later notes, though their warnings about the method hold for the layer too.", "The remaining notes are on the crystal's structure and ground state.", "r²SCAN+rVV10 can choose the wrong magnetic order, or give one to a crystal that really has none."], "caution": "Some of these results are doubtful; see the notes after them.", "values": {"exfoliation_energy_meV_per_Å2": 21.7, "exfoliation_energy_meV_per_atom": 73, "exfoliation_energy_from_a_better_stacking_meV_per_Å2": 22.1, "layer_band_gap_eV": 0.26, "layer_gap_is_direct": null, "layer_least_direct_gap_eV": 0.3, "layer_least_direct_gap_at": "a point near k = (0.21, 0.21)", "layer_ionisation_energy_eV": [5.58, 6.09], "layer_electron_affinity_eV": [5.33, 5.83], "layer_step_in_vacuum_level_eV": 0.51, "layer_magnetic_order": "antiferromagnetic", "layer_thickness_between_outermost_nuclei_Å": 3.54, "layer_strain_when_freed_percent": 0.0, "layer_spacing_in_the_crystal_Å": 6.49, "shortest_contact_between_layers_Å": 3.6}, "structure": {"free_layer": {"layer_group_in_its_standard_setting": "cm11", "cell": {"a": 6.826, "b": 11.85, "gamma": 90.16}, "columns": ["element", "x", "y", "height_Å", "moment_within_its_sphere_μB"], "atoms": [["Nb", 0.2569, 0.7521, 0.209, -0.46], ["Nb", 0.7569, 0.2521, 0.209, 0.46], ["Nb", 0.0058, 0.0017, 0.216, -0.14], ["Nb", 0.5058, 0.5017, 0.216, 0.14], ["Nb", 0.2666, 0.2563, 0.22, 0.42], ["Nb", 0.7666, 0.7563, 0.22, -0.42], ["Nb", 0.0168, 0.5046, 0.223, 0.11], ["Nb", 0.5168, 0.0046, 0.223, -0.11], ["Te", 0.011, 0.337, -1.768, -0.03], ["Te", 0.511, 0.837, -1.768, 0.03], ["Te", 0.2614, 0.0871, -1.753, 0.0], ["Te", 0.7614, 0.5871, -1.753, 0.0], ["S", 0.0118, 0.8378, -1.334, 0.01], ["S", 0.5118, 0.3378, -1.334, -0.01], ["S", 0.2622, 0.5868, -1.326, 0.0], ["S", 0.7622, 0.0868, -1.326, 0.0], ["S", 0.2615, 0.088, 1.647, 0.01], ["S", 0.7615, 0.588, 1.647, -0.01], ["S", 0.0105, 0.3377, 1.668, 0.02], ["S", 0.5105, 0.8377, 1.668, -0.02], ["S", 0.2628, 0.5889, 1.757, -0.01], ["S", 0.7628, 0.0889, 1.757, 0.01], ["S", 0.0124, 0.8381, 1.768, -0.02], ["S", 0.5124, 0.3381, 1.768, 0.02]], "relaxed_in": "r²SCAN+rVV10"}, "bulk_crystal": {"cell": {"a": 5.907, "b": 3.423, "c": 7.627, "beta": 121.75}, "sites": [["Nb", "1a", 0, 0, 0], ["Nb", "1b", 0.4835, 0.5, 0.9963], ["Te", "1a", 0.8639, 0, 0.3011], ["S", "1a", 0.5072, 0, 0.7743], ["S", "1b", -0.0066, 0.5, 0.7609], ["S", "1b", 0.3212, 0.5, 0.2385]], "relaxed_in": "r²SCAN+rVV10", "starting_structure": "a calculated one from the Open Quantum Materials Database"}}, "ground_state": {"method": "r²SCAN+rVV10", "program": "dft", "energy_above_hull_meV_per_atom": 90, "magnetic_order": "antiferromagnetic"}, "notes_on_the_results": {"notes": ["By an estimate from runs of rigid layers, the crystal would gain 0.3 meV/Å² by sliding its layers to another stacking.", "The layer's gap comes out indirect, with its valence top at a point near k = (0.2, −0.3) and its conduction bottom at a point near k = (0.19, 0.13), but by under 0.1 eV, too little for the method to settle.", "The layer's gap in HSE06 isn't given, since that is set up only for a layer with a gap of its own whose two faces' vacuum levels differ by under 0.5 eV.", "In the DFT code's r²SCAN+rVV10, with no dipole correction, the layer's gap is 0.23 eV with spin–orbit coupling and 0.26 eV without. The gaps alone don't show whether it has inverted the bands. Without the dipole correction, the field of the layer's images can move both these results, so neither can be set against the 0.26 eV that it has with that correction. The run with the coupling was started with the spins along the layer's normal.", "The gap with spin–orbit coupling isn't given as a value, since its run lacks a dipole correction.", "The cell given is the layer's magnetic one, with 2 times the area of its chemical cell.", "The remaining notes are on the crystal's structure and ground state.", "The crystal's relaxation moved far from the starting structure.", "In its magnetic order, a distortion shifts atoms by up to 0.01 Å, which is averaged out in the structure that is given.", "Calculated moments can open a gap as narrow as this crystal's in one that is really a metal, as r²SCAN's do in TaSe₂, though a real gap may also be wider."]}, "run_times": {"this_property": ["r²SCAN+rVV10 single point, 10 runs (24 atoms, spin-polarised): from 21 s (15 k-points, cell with vacuum) to 53 s (90 k-points) on 16 vCPUs (AMD EPYC), summing to 6.3 min.", "r²SCAN+rVV10 relaxation in a fixed cell, 4 runs (24 atoms, 15 k-points, spin-polarised, cell with vacuum, 4 steps): 28 to 40 s each on 16 vCPUs (AMD EPYC), summing to 2.3 min.", "r²SCAN+rVV10 single point with band energies, 7 runs (24 atoms, spin-polarised, cell with vacuum): from 59 s (12 k-points, bands at 18 k-points) to 5.9 min (15 k-points, bands at 105 k-points) on 16 vCPUs (AMD EPYC), summing to 28 min.", "r²SCAN+rVV10+SOC single point with band energies, 2 runs (24 atoms, 12 k-points, cell with vacuum): 2.4 min (bands at 18 k-points) and 3.6 min (with a search for the band edges over many further k-points) on 16 vCPUs (AMD EPYC).", "Together these used 11 vCPU-hours."]}}